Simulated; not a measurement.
{"formula": "Ba2GeO4", "space_group": "P2_1/c", "property": "spin–orbit splittings at the band edges", "method": {"name": "r²SCAN with spin–orbit coupling", "program": "dft", "known_error": "In our tests on 11 semiconductors with no atom heavier than tellurium, r²SCAN's split-off energies were typically 5% under the measured ones (in Carrier and Wei, arXiv:cond-mat/0403409), while its gaps are usually too narrow, and its spin splittings have had only one test against measurement (Sakano et al., arXiv:1205.3005)."}, "notes": ["The bands, and so the gap, were made self-consistent with spin–orbit coupling, with no atom moved.", "The crystal has an inversion, which with time reversal keeps every level twofold, so no band's spins are split.", "Coordinates of k are in the reciprocal axes of the conventional cell.", "The remaining notes are on the crystal's structure and ground state.", "The gap in r²SCAN is typically 20 to 30% too narrow, by our tests."], "structure": {"cell": {"a": 6.01, "b": 7.61, "c": 11.832, "beta": 118.13}, "sites": [["Ba", "4e", 0.0355, -0.0012, 0.3028], ["Ba", "4e", 0.3192, 0.658, 0.5793], ["Ge", "4e", 0.336, 0.2209, 0.5805], ["O", "4e", 0.1459, 0.1805, 0.1399], ["O", "4e", 0.231, 0.1826, 0.9269], ["O", "4e", 0.299, 0.5074, 0.073], ["O", "4e", 0.3457, 0.7222, 0.3249]], "relaxed_in": "r²SCAN", "starting_structure": "a calculated one from the Alexandria database"}, "values": {"r²SCAN_gap_without_the_coupling_eV": 4.88, "r²SCAN_gap_with_the_coupling_eV": 4.88, "valence_top_at": "zone-boundary point k = (0.5, 0, 0)", "conduction_bottom_at": "Γ", "valence_spin_splitting_meV": 0, "valence_spin_splitting_coefficient_α_eV_Å": 0, "conduction_spin_splitting_meV": 0, "conduction_spin_splitting_coefficient_α_eV_Å": 0}, "ground_state": {"method": "r²SCAN", "program": "dft", "energy_above_hull_meV_per_atom": 0, "magnetic_order": "none"}, "notes_on_the_results": {"notes": ["Without the coupling, neither edge is a threefold level that lies clear of the other bands, so no split-off energy is given."]}, "run_times": {"this_property": ["r²SCAN+SOC single point with band energies (28 atoms, 24 k-points, with a search for the band edges over many further k-points): 25 s on 16 vCPUs (AMD EPYC)."]}}